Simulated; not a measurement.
{"formula": "Ba5In4Sb6", "space_group": "Pmmn", "property": "refractive index and optical absorption", "method": {"name": "r²SCAN+rVV10 by independent particles, moved to HSE06's gap, without excitons, local fields, phonons or spin–orbit coupling", "program": "dft", "known_error": "In our tests on 54 crystals with direct gaps over 1.2 eV, it missed the refractive index measured below the gap by 3% on average, while Abbe numbers were about a quarter too high, and absorption near the edge was often only half the measured."}, "notes": ["If p, d or f levels of Sb form a band edge, spin–orbit coupling mixes them, which can brighten a weak or forbidden transition, though not one that parity forbids, and can shrink the spread between polarisations.", "The remaining notes are on the crystal's structure and ground state.", "Without spin–orbit coupling, a narrow gap in r²SCAN+rVV10 of a compound of Sb, Te, Hg or Tl can be too wide as well as too narrow."], "caution": "Some of these results are doubtful; see the notes after them.", "structure": {"origin_choice": 2, "cell": {"a": 14.35, "b": 18.44, "c": 8.311}, "sites": [["Ba", "2a", 0.25, 0.25, 0.0721], ["Ba", "2b", 0.25, 0.75, 0.7067], ["Ba", "4e", 0.25, 0.0022, 0.7392], ["Ba", "4f", 0.6004, 0.25, 0.736], ["Ba", "8g", 0.0867, 0.5007, 0.2401], ["In", "8g", 0.0654, 0.6691, 0.8982], ["In", "8g", 0.0954, 0.1722, 0.5667], ["Sb", "4e", 0.25, 0.1167, 0.398], ["Sb", "4e", 0.25, 0.6256, 0.0561], ["Sb", "8g", 0.0782, 0.6172, 0.5766], ["Sb", "8g", 0.0855, 0.1206, 0.9057]], "relaxed_in": "r²SCAN+rVV10", "starting_structure": "a measured one from the Crystallography Open Database"}, "values": {"refractive_index_at_long_wavelengths": 3.54, "electronic_permittivity": 12.5, "refractive_index_at_589_nm": 4.24, "refractive_index_at_589_nm_by_polarisation": {"along a": 4.52, "along b": 3.51, "along c": 4.61}, "birefringence_at_long_wavelengths": 0.133, "birefringence_at_589_nm": 1.099, "abbe_number": null, "onset_of_direct_absorption_at_1_per_μm_eV": 1.08, "onset_above_band_gap_eV": 0.34, "onset_of_direct_absorption_at_10_per_μm_eV": 1.67, "direct_absorption_at_589_nm_per_μm": 32, "efficiency_of_an_ideal_solar_cell_0.5_μm_thick_by_direct_absorption_percent": 19.6}, "ground_state": {"method": "r²SCAN+rVV10", "program": "dft", "energy_above_hull_meV_per_atom": 0, "magnetic_order": "none"}, "notes_on_the_results": {"notes": ["Every transition is moved up by 0.16 eV, which makes the least direct gap 0.76 eV, as in HSE06. That is also its band gap, to within 0.02 eV.", "The transition across r²SCAN+rVV10's least direct gap, at Γ, is forbidden or nearly so: its Kane energy 2|p|²/m is under 0.01 eV. The first transition at that point whose mean Kane energy is 1 eV or more lies 0.78 eV higher.", "Direct absorption that is under 1 per μm, but can still matter in a thick piece, begins at the least direct gap of 0.76 eV.", "Some polarisation reaches 1 per μm at 0.99 eV, and at 1.29 eV all of them do, a spread of 0.29 eV. By axis, it is first reached at 1.29 eV along a, 0.99 eV along b and 1.26 eV along c.", "Up to 8 eV, the mean ε₂, smoothed by 0.1 eV, has a peak of 18 at 3.1 eV.", "Light of 589 nm lies above the direct gap, so the index there is the real part of a complex one, which we haven't tested and which can change fast with the wavelength. The mean index doesn't rise from 656 nm to 486, where it is 4.62 and 4.02, so it has no Abbe number.", "Sunlight (AM1.5G) offers 58.0 mA/cm² above the band gap of 0.74 eV, of which a film 500 nm thick on a mirror, with no reflection at its front, absorbs 46.4. With only the radiative loss of a perfect absorber with that gap, a film's efficiency would be 19.6%.", "Spin–orbit coupling, which is left out, narrows the least direct gap by 0.07 eV, and may move the onsets by as much.", "The onsets share the error of HSE06's gap. In our tests on 27 semiconductors to which it gave under 1 eV, HSE06 missed the measured gap by 0.2 eV on average."]}, "run_times": {"this_property": ["HSE06 single point with band energies (60 atoms, 2 k-points, bands at 1 k-point): 28 s on 32 vCPUs (AMD EPYC).", "r²SCAN+rVV10 single point with independent-particle optics (60 atoms, 16 k-points, 8-point k-mesh for the optics, 853 bands, k·p interpolation between the k-points): 6.2 min on 16 vCPUs (Intel Xeon).", "r²SCAN+rVV10 single point with independent-particle optics (60 atoms, 16 k-points, 1 k-point for the optics, 200 empty bands): 3.7 min on 16 vCPUs (Intel Xeon).", "Together these used 2.9 vCPU-hours."]}}